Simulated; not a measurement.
{"formula": "LiTlSnF4", "space_group": "P2_1/m", "property": "relaxed structure and formation energy", "method": {"name": "r²SCAN", "program": "our DFT code", "known_error": "On oxides and halides in our tests, it missed measured formation enthalpies by 0.07 eV per atom and volumes by 1% on average. Its competing phases and elements may have used any of our builds. Put on one zero, their energies agreed within 0.13 meV per atom in nine of ten, but about one magnetic run in fifty ended in another state."}, "notes": ["A learned potential took the relaxation's first steps, and DFT finished it. No distortion of lower symmetry was looked for, except any that an order of spins or orbitals brings, so the crystal may be unstable against one.", "The values with spin–orbit coupling rest on a further run, with no atom moved. All the others leave it out. In our tests on six compounds, our DFT code and VASP differed by 0.01 eV per atom on average in the coupling's effect on the formation energy.", "The hull is built from a list of measured and predicted phases of these elements, in the same method. Most of those were relaxed by a learned potential and then loosely by DFT, which in a few left the potential's cell as it was.", "Without spin–orbit coupling, which lowers free atoms of Tl, Pb, Bi and Po, the cohesive energy is too high.", "A label such as F1 counts that element's sites, in the structure's order.", "The formation energy is relative to bcc Li, hcp Tl, grey Sn and F₂ molecules.", "Our list of phases has no other structure of this formula, so none was compared.", "Without spin–orbit coupling, the gap in r²SCAN of a halide of Tl or Pb is typically about 10% too narrow."], "values": {"formation_energy_eV_per_atom": -2.442, "energy_above_hull_meV_per_atom": 64, "cohesive_energy_eV_per_atom": 3.93, "band_gap_eV": 3.16, "gap_is_direct": false, "least_direct_gap_eV": 3.25, "density_g_per_cm3": 5.67, "volume_Å3_per_atom": 16.99, "magnetic_order": "none", "formation_energy_with_spin_orbit_eV_per_atom": -2.41, "band_gap_with_spin_orbit_eV": 3.11, "least_direct_gap_with_spin_orbit_eV": 3.23, "dimensions_of_bonding": 3, "is_polar": false, "nearest_neighbours_Å": {"Li–F": 1.81, "Sn–F": 2.06, "Tl–F": 2.74}, "neighbours": {"Li": "4 F (1 at 1.81, 2 at 1.84 and 1 at 1.86 Å) [LiF₄, with angles of 92, 106, 108 and 120°]", "Tl": "8 F at 2.74 to 3.12 Å", "Sn": "4 F (1 at 2.06, 2 at 2.13 and 1 at 2.39 Å) [SnF₄, all to one side, with angles of 72, 80, 84 and 130°]", "F1": "1 Li at 1.86 Å, 1 Sn at 2.06 Å and 1 Tl at 2.82 Å", "F2": "1 Li at 1.81 Å, 1 Sn at 2.39 Å and 3 Tl (1 at 2.75 and 2 at 3.12 Å)", "F3": "1 Li at 1.84 Å, 1 Sn at 2.13 Å and 2 Tl at 2.74 and 3.01 Å"}, "shortest_distances_of_other_pairs_Å": {"Li–Sn": 3.08, "Li–Tl": 3.33, "Tl–Tl": 3.73, "Sn–Sn": 3.78, "Tl–Sn": 3.86}, "lowest_mixture_of_other_formulas": [{"formula": "TlSnF3", "space_group": "Cc", "share_of_atoms": 0.714, "formation_energy_eV_per_atom": -2.239, "structure_is_from": "the Materials Project"}, {"formula": "LiF", "space_group": "Fm-3m", "share_of_atoms": 0.286, "formation_energy_eV_per_atom": -3.171, "structure_is_from": "the Materials Project"}], "energy_above_that_mixture_meV_per_atom": 64}, "structure": {"cell": {"a": 6.026, "b": 5.78, "c": 7.032, "beta": 103.86}, "sites": [["Li", "2e", 0.0002, 0.25, 0.2733], ["Tl", "2e", 0.3009, 0.25, 0.9333], ["Sn", "2e", 0.7047, 0.25, 0.5746], ["F", "2e", 0.036, 0.25, 0.5431], ["F", "2e", 0.6917, 0.25, 0.2316], ["F", "4f", 0.1493, 0.5038, 0.2063]], "relaxed_in": "r²SCAN", "before_relaxation": {"source": "a calculated one from the Alexandria database", "space_group": "P2_1/m", "cell": {"a": 6.203, "b": 5.997, "c": 7.281, "beta": 106.01}, "sites": [["Li", "2e", 0.0035, 0.25, 0.2808], ["Tl", "2e", 0.2936, 0.25, 0.9507], ["Sn", "2e", 0.7111, 0.25, 0.5667], ["F", "2e", 0.0435, 0.25, 0.5495], ["F", "2e", 0.6921, 0.25, 0.2309], ["F", "4f", 0.1522, 0.5, 0.2155]]}}, "notes_on_the_results": {"notes": ["Through its 4 F, Li shares edges with 3 Tl and 1 Sn, and corners with 2 Tl and 2 Sn. Through its 8 F, Tl shares a face with 1 Sn, edges with 3 Li and 4 Tl, and corners with 2 Li, 2 Tl and 5 Sn. Through its 4 F, Sn shares a face with 1 Tl, an edge with 1 Li, and corners with 2 Li and 5 Tl.", "No moments survive from a start with parallel spins.", "The band gap is indirect, from a point near k = (0.2, 0, −0.44) to a point near k = (0.5, 0.14, −0.5). The least direct gap lies at the zone-boundary point k = (0.5, 0, −0.5). Here k is in the reciprocal axes of the conventional cell."]}, "run_times": {"relaxation_and_ground_state": ["The learned potential PET-MAD, first guess at the structure, which DFT may not use (14 atoms): 9 s on 4 vCPUs (AMD EPYC).", "Our DFT code, r²SCAN single point, 2 runs (14 atoms): 7 s (24 k-points) and 24 s (40 k-points, spin-polarised) on 4 vCPUs (Intel Xeon).", "Our DFT code, r²SCAN relaxation, 2 runs (14 atoms): 18 s (40 k-points, 10 steps) and 19 s (160 k-points, 2 steps) on 16 vCPUs (Intel Xeon).", "Our DFT code, r²SCAN single point with band energies (14 atoms, 40 k-points, bands at 100 k-points): 9 s on 16 vCPUs (Intel Xeon).", "Our DFT code, r²SCAN single point with band energies, 2 runs (14 atoms, 40 k-points): 12 s (bands at 20 k-points) and 16 s (bands at 34 k-points) on 4 vCPUs (Intel Xeon).", "Our DFT code, r²SCAN+SOC single point with band energies (14 atoms, 24 k-points, bands at 15 k-points): 6 s on 16 vCPUs (AMD EPYC).", "Together these used 18 vCPU-minutes."]}}